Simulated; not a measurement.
{"formula": "SrAuGe", "space_group": "P6_3/mmc", "property": "magnetic ground state among collinear orders", "method": {"name": "r²SCAN", "program": "dft", "known_error": "On metals with no moment on V to Ni or in an f shell in our tests, it told rightly whether a magnet has a net moment or is an antiferromagnet in 4 of 7, gave moments to 7 of 18 that have no magnetic order, and made weak magnets' moments several times too large. Its competing phases and elements may have used any of our builds. Put on one zero, their energies agreed within 0.13 meV per atom in nine of ten, but about one magnetic run in fifty ended in another state."}, "notes": ["The moments are spins alone, and a site's is that within a sphere whose radius is about 0.4 of its atom's shortest bond.", "The values with spin–orbit coupling rest on a further run, with no atom moved and the spins started along c. All the others leave it out."], "caution": "Some of these results are doubtful; see the notes after them.", "values": {"magnetic_order": "ferromagnetic", "kind_of_order_is_decided_in_this_method": true, "net_moment_μB_per_formula_unit": 0.28, "magnetisation_T": 0.042, "site_moments_μB": {"Au": 0.04, "Ge": 0.08}, "spin_polarisation_at_fermi_level_percent": -48, "with_spin_orbit": {"net_spin_moment_μB_per_formula_unit": 0.35}, "without_it_on_the_same_k_points": {"net_spin_moment_μB_per_formula_unit": 0.31}, "list_of_orders": [{"order": "parallel spins", "energy_meV_per_magnetic_atom": 0}, {"order": "no moments", "energy_meV_per_magnetic_atom": 18.7}]}, "structure": {"cell": {"a": 4.403, "c": 9.099}, "sites": [["Sr", "2a", 0, 0, 0], ["Au", "2c", "1/3", "2/3", 0.25], ["Ge", "2d", "1/3", "2/3", 0.75]], "relaxed_in": "r²SCAN", "starting_structure": "a calculated one from the Alexandria database"}, "ground_state": {"method": "r²SCAN", "program": "dft", "energy_above_hull_meV_per_atom": 12}, "notes_on_the_results": {"notes": ["By their coarse meshes of k-points, the list's energies can be several meV off.", "The polarisation is averaged over about 0.1 eV, and is negative since it favours the minority spin.", "The crystal lies 12 meV per atom above another structure of this formula, one from our own calculations in space group Imm2.", "DFT often gives a metal weak moments that the real one lacks, so this one's may not be real.", "This is the lowest state found from six collinear starts. The list's distances and energies, per Au, are from rougher runs with fewer k-points, on the structure to which parallel spins first relaxed. With the two compared states relaxed and with the full k-points, the best other state lies 10.6 meV per Au higher. Most of the moment lies outside the spheres of the atoms that count as magnetic, so these energies aren't couplings between those atoms' spins."]}}